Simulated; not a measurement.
{"formula": "Bi3Sb2Te2", "space_group": "C2/m", "property": "relaxed structure and formation energy", "method": {"name": "r²SCAN+rVV10", "program": "dft", "known_error": "On layered crystals in our tests, it missed measured formation enthalpies by 0.08 eV per atom and volumes by 1.9% on average. Its competing phases and elements may have used any of our builds. Put on one zero, their energies agreed within 0.13 meV per atom in nine of ten, but about one magnetic run in fifty ended in another state."}, "notes": ["A learned potential took the relaxation's first steps, and DFT finished it. No distortion of lower symmetry was looked for, except any that an order of spins or orbitals brings, so the crystal may be unstable against one.", "The hull is built from a list of measured and predicted phases of these elements, in the same method. Most of those were relaxed by a learned potential and then loosely by DFT, which in a few left the potential's cell as it was.", "Without spin–orbit coupling, which lowers free atoms of Tl, Pb, Bi and Po, the cohesive energy is too high.", "The states at the Fermi level are averaged over about 0.1 eV.", "A label such as Bi1 counts that element's sites, in the structure's order.", "The formation energy is relative to rhombohedral Bi, rhombohedral Sb and trigonal Te.", "Our list of phases has no other structure of this formula, so none was compared."], "values": {"formation_energy_eV_per_atom": -0.036, "energy_above_hull_meV_per_atom": null, "cohesive_energy_eV_per_atom": 2.64, "band_gap_eV": 0.0, "states_at_fermi_level_per_eV_per_atom": 0.25, "unenhanced_sommerfeld_coefficient_mJ_per_K2_per_mol_of_atoms": 0.59, "density_g_per_cm3": 7.68, "volume_Å3_per_atom": 34.78, "magnetic_order": "none", "formation_energy_with_spin_orbit_eV_per_atom": 0.003, "band_gap_with_spin_orbit_eV": 0.0, "states_at_fermi_level_with_spin_orbit_per_eV_per_atom": 0.41, "dimensions_of_bonding": 2, "is_polar": false, "nearest_neighbours_Å": {"Sb–Sb": 2.88, "Bi–Sb": 2.99, "Bi–Te": 3.06}, "neighbours": {"Bi1": "4 Te at 3.13 Å and 2 Sb at 3.14 Å", "Bi2": "2 Sb at 2.99 Å and 3 Te (1 at 3.06 and 2 at 3.52 Å)", "Sb": "1 Sb at 2.88 Å and 3 Bi (2 at 2.99 and 1 at 3.14 Å)", "Te": "5 Bi (1 at 3.06, 2 at 3.13 and 2 at 3.52 Å)"}, "lowest_mixture_of_other_formulas": null, "energy_above_that_mixture_meV_per_atom": null}, "structure": {"cell": {"a": 15.59, "b": 4.449, "c": 7.494, "beta": 110.45}, "sites": [["Bi", "2a", 0, 0, 0], ["Bi", "4i", 0.3013, 0, 0.334], ["Sb", "4i", 0.0805, 0, 0.4476], ["Te", "4i", 0.3555, 0, 0.9791]], "relaxed_in": "r²SCAN+rVV10", "before_relaxation": {"source": "a calculated one from the Alexandria database", "space_group": "C2/m", "cell": {"a": 15.591, "b": 4.537, "c": 7.562, "beta": 110.13}, "sites": [["Bi", "2a", 0, 0, 0], ["Bi", "4i", 0.2985, 0, 0.3287], ["Sb", "4i", 0.0833, 0, 0.4494], ["Te", "4i", 0.3553, 0, 0.9775]]}}, "notes_on_the_results": {"notes": ["The values with spin–orbit coupling rest on a further run, with no atom moved. All the others leave it out. In our tests on four compounds of Pb, formation energies lay 0.12 eV per atom below measured enthalpies on average without the coupling, and 0.03 below with it. The coupling's change in the states at the Fermi level is only rough, above all near a band's edge, since its tetrahedra aren't corrected for the bands' curvature.", "Through its 4 Te, Bi1 shares edges with 4 Bi, and corners with 8 Bi (Bi–Te–Bi 112 to 143°). Through its 3 Te, Bi2 shares edges with 3 Bi, and corners with 6 Bi (Bi–Te–Bi 78 to 143°). That count leaves out Sb.", "The strongest bonds, judged by their lengths, form layers, and the shortest contact between those is Bi–Te at 3.52 Å.", "No moments survive from a start with parallel spins."]}, "run_times": {"relaxation_and_ground_state": ["The learned potential PET-MAD, first guess at the structure, which DFT may not use (7 atoms): 12 s on 4 vCPUs (AMD EPYC).", "r²SCAN+rVV10 single point, 3 runs (7 atoms): from 7 s (36 k-points, spin-polarised) to 12 s (128 k-points, spin-polarised, light settings) on 4 vCPUs, summing to 26 s.", "r²SCAN+rVV10 relaxation, 2 runs (7 atoms): 34 s (160 k-points, 10 steps) and 68 s (432 k-points, 7 steps) on 4 vCPUs (Intel Xeon 6975P-C).", "r²SCAN+rVV10 single point with band energies (7 atoms, 200 k-points, bands at 282 k-points): 41 s on 4 vCPUs (Intel Xeon Platinum 8488C).", "r²SCAN+rVV10 single point with density of states (7 atoms, 80 k-points, 640-point k-mesh for the density of states): 16 s on 4 vCPUs (Intel Xeon 6975P-C).", "r²SCAN+rVV10+SOC single point with density of states (7 atoms, 80 k-points, 640-point k-mesh for the density of states): 3 s on one H100 GPU.", "Together these used 13 vCPU-minutes and 3 s of an H100."]}}